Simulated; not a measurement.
{"material": "amorphous Zr₀.₈Sc₀.₂O₁.₉ on Ge", "family": "amorphous insulators on silicon, germanium and other cubic channels", "design": {"channel": "Ge", "host": "Zr", "guest": "Sc", "share": 0.2, "nitrogen": 0}, "what": "one cell of amorphous Zr₀.₈Sc₀.₂O₁.₉", "formula": "Sc6Zr24O57", "method": "Quenched from the melt with the learned potential PET-MAD, which also gave the vibrations, and relaxed with its cell in r²SCAN (our DFT code). The gap with vibrations is from one snapshot, so its difference from the gap at rest is noisy. A gap is at Γ. It passes over one filled level for every 20 anions, and up to as many empty ones that are spread over fewer than ten atoms. The optical permittivity is from r²SCAN in VASP.", "check_against_measurements": {"summary": "This method failed its check, against internal photoemission from one group on 12 channels and photoemission from seven groups on silicon. Between channels, a change in the insulator's conduction edge over the channel's valence edge was 0.68 eV off (root mean square), where 0.5 was allowed and predicting no change gives 0.70. A change of insulator was 0.69 eV off for electrons, against 0.64, and 0.87 for holes, against 0.92. Without silica, both were about twice as far off as predicting no change. Against internal photoemission, the conduction edges of insulators other than silica lay 0.5 eV too low on silicon, on average, and 0.5 eV too high on germanium. Barriers for holes were 0.7 eV too high on average, and Al₂O₃'s and HfO₂'s on silicon 0.9 to 2.3 eV too high. Nine of the alloy channels weren't compared, SiGe among them. The channel's gap, which the barrier for electrons subtracts, is unchecked, as are the density, the permittivity and the bonds.", "properties": {}}, "caveats": ["By our own rule, a cell is partly crystallised if its cations' strongest Bragg peak is over half a perfect crystal's. Glassy ones have 0.15 to 0.4 of it, and some lie between.", "The hybrid's gaps of these glasses can miss those of real films by about 2 eV either way. Silica's is 9.9 eV against a measured 8.9 (Afanas'ev and Stesmans, 2000)."], "quench_ps": 13.8, "partly_crystallised": false, "density_g_cm3": 4.919, "optical_permittivity_zz": 4.276, "gap_ev": {"r2scan": 4.166, "hse06": 5.246, "dielectric_dependent_pbe0": 5.861, "dielectric_dependent_pbe0_with_vibrations": 5.658}, "cations": {"Sc": {"anions_around": 6.0, "median_bond_angstrom": 2.126}, "Zr": {"anions_around": 6.5, "median_bond_angstrom": 2.127}}, "largest_force_left_ev_angstrom": 0.052, "structure_from_learned_potential": {"lattice_angstrom": [[10.488, 0.0, 0.0], [0.0, 10.488, 0.0], [0.0, 0.0, 10.488]], "sites_fractional": [["O", 0.9188, 0.0603, 0.1658], ["O", 0.1821, 0.988, 0.4027], ["Zr", 0.3568, 0.4409, 0.5468], ["O", 0.9163, 0.4964, 0.4509], ["Zr", 0.7926, 0.353, 0.7906], ["O", 0.8541, 0.4785, 0.9182], ["Zr", 0.4963, 0.7771, 0.9782], ["O", 0.2484, 0.9849, 0.6476], ["O", 0.4732, 0.0501, 0.7438], ["Zr", 0.2947, 0.2492, 0.1295], ["O", 0.8848, 0.6943, 0.7432], ["O", 0.4657, 0.6275, 0.2323], ["Zr", 0.5266, 0.7181, 0.3891], ["O", 0.6245, 0.7612, 0.8325], ["Sc", 0.7676, 0.9422, 0.4182], ["O", 0.9549, 0.2656, 0.3101], ["O", 0.3594, 0.7853, 0.4715], ["O", 0.3645, 0.203, 0.9517], ["O", 0.5263, 0.3214, 0.5219], ["O", 0.8471, 0.8272, 0.2713], ["O", 0.1675, 0.9034, 0.9044], ["O", 0.9475, 0.0073, 0.4476], ["O", 0.9504, 0.4262, 0.6975], ["O", 0.6841, 0.369, 0.3037], ["O", 0.5913, 0.8912, 0.3446], ["Sc", 0.9012, 0.1154, 0.6135], ["Zr", 0.0954, 0.8831, 0.5449], ["Zr", 0.0577, 0.1007, 0.297], ["Zr", 0.999, 0.8197, 0.8513], ["O", 0.9972, 0.7326, 0.4708], ["O", 0.635, 0.2298, 0.8136], ["O", 0.7209, 0.0359, 0.5872], ["Sc", 0.2619, 0.1349, 0.5076], ["O", 0.6483, 0.3121, 0.0637], ["O", 0.1525, 0.1635, 0.8464], ["O", 0.0749, 0.6048, 0.2141], ["Zr", 0.4276, 0.8971, 0.6118], ["Zr", 0.7999, 0.9041, 0.0964], ["Zr", 0.9936, 0.5956, 0.6176], ["O", 0.7085, 0.621, 0.3797], ["Zr", 0.5494, 0.1484, 0.9781], ["Sc", 0.5332, 0.0663, 0.3163], ["O", 0.1307, 0.7259, 0.6941], ["O", 0.1534, 0.4703, 0.5798], ["O", 0.9867, 0.9491, 0.685], ["O", 0.2715, 0.4817, 0.3709], ["O", 0.4567, 0.1525, 0.1733], ["O", 0.6974, 0.0754, 0.0753], ["Sc", 0.7625, 0.6419, 0.8939], ["O", 0.598, 0.5785, 0.9896], ["O", 0.4519, 0.0703, 0.4935], ["Zr", 0.7893, 0.2304, 0.189], ["O", 0.3816, 0.5353, 0.7158], ["O", 0.4441, 0.9656, 0.975], ["Zr", 0.8985, 0.6421, 0.3084], ["O", 0.177, 0.4474, 0.8474], ["O", 0.9265, 0.207, 0.7906], ["O", 0.762, 0.2841, 0.5951], ["O", 0.0764, 0.6471, 0.9391], ["O", 0.2162, 0.2304, 0.3343], ["O", 0.4124, 0.4116, 0.1442], ["O", 0.5198, 0.5547, 0.5103], ["O", 0.7154, 0.1088, 0.3325], ["Zr", 0.2793, 0.5539, 0.1909], ["O", 0.6892, 0.5113, 0.707], ["Zr", 0.5961, 0.4804, 0.1477], ["O", 0.3917, 0.7769, 0.7718], ["Zr", 0.2433, 0.6289, 0.8389], ["O", 0.6299, 0.8207, 0.0976], ["Zr", 0.6908, 0.4376, 0.4796], ["O", 0.5872, 0.7866, 0.5786], ["O", 0.3002, 0.2758, 0.6336], ["O", 0.0686, 0.2167, 0.5469], ["O", 0.8714, 0.753, 0.9987], ["Zr", 0.1151, 0.3185, 0.7249], ["Zr", 0.2959, 0.031, 0.8507], ["Zr", 0.999, 0.4974, 0.0509], ["Zr", 0.5462, 0.641, 0.6982], ["O", 0.3321, 0.6608, 0.0119], ["Sc", 0.0821, 0.375, 0.4124], ["O", 0.9282, 0.2868, 0.0481], ["O", 0.8397, 0.5262, 0.1637], ["O", 0.1509, 0.1158, 0.1131], ["O", 0.9028, 0.9751, 0.9321], ["Zr", 0.5875, 0.1681, 0.6298], ["O", 0.1702, 0.407, 0.1114], ["Zr", 0.0056, 0.1289, 0.9735]]}, "structure_after_r2scan": {"lattice_angstrom": [[10.443, 0.004, 0.265], [0.004, 10.627, 0.164], [0.265, 0.164, 10.264]], "sites_fractional": [["O", 0.9072, 0.0672, 0.1723], ["O", 0.181, 0.9916, 0.4006], ["Zr", 0.3604, 0.4414, 0.5474], ["O", 0.9232, 0.4994, 0.4513], ["Zr", 0.7832, 0.3587, 0.7978], ["O", 0.8447, 0.4866, 0.9197], ["Zr", 0.4911, 0.7766, 0.966], ["O", 0.2503, 0.9819, 0.6439], ["O", 0.4693, 0.0454, 0.7348], ["Zr", 0.2835, 0.2506, 0.1278], ["O", 0.888, 0.6985, 0.7584], ["O", 0.47, 0.6182, 0.2269], ["Zr", 0.539, 0.7161, 0.374], ["O", 0.6306, 0.758, 0.8201], ["Sc", 0.7615, 0.9356, 0.4406], ["O", 0.9489, 0.2666, 0.316], ["O", 0.3728, 0.791, 0.4586], ["O", 0.3633, 0.1966, 0.9473], ["O", 0.5299, 0.3272, 0.5246], ["O", 0.8595, 0.8326, 0.2821], ["O", 0.1665, 0.9075, 0.9123], ["O", 0.9422, 0.0052, 0.4552], ["O", 0.9444, 0.4256, 0.6973], ["O", 0.6811, 0.3767, 0.2942], ["O", 0.6154, 0.8862, 0.3174], ["Sc", 0.8986, 0.1179, 0.621], ["Zr", 0.0939, 0.8842, 0.5472], ["Zr", 0.0504, 0.1019, 0.3008], ["Zr", 0.0016, 0.8253, 0.8605], ["O", 0.9965, 0.7357, 0.4774], ["O", 0.6273, 0.2268, 0.8105], ["O", 0.7238, 0.0298, 0.6068], ["Sc", 0.2662, 0.134, 0.5013], ["O", 0.6574, 0.3042, 0.0523], ["O", 0.1496, 0.1632, 0.8431], ["O", 0.0886, 0.6111, 0.2174], ["Zr", 0.4311, 0.897, 0.6021], ["Zr", 0.7915, 0.9037, 0.1143], ["Zr", 0.9927, 0.5985, 0.6251], ["O", 0.7187, 0.6232, 0.3825], ["Zr", 0.5455, 0.147, 0.9837], ["Sc", 0.5461, 0.0585, 0.2944], ["O", 0.1354, 0.7275, 0.6931], ["O", 0.1545, 0.4752, 0.5841], ["O", 0.9891, 0.9529, 0.6945], ["O", 0.2776, 0.47, 0.37], ["O", 0.4474, 0.165, 0.1771], ["O", 0.6697, 0.0646, 0.1097], ["Sc", 0.7617, 0.6593, 0.9236], ["O", 0.5885, 0.5664, 0.9682], ["O", 0.4582, 0.0669, 0.4811], ["Zr", 0.7876, 0.2335, 0.2005], ["O", 0.3871, 0.5315, 0.72], ["O", 0.4454, 0.9616, 0.9773], ["Zr", 0.9103, 0.6483, 0.3072], ["O", 0.1606, 0.4453, 0.8558], ["O", 0.9194, 0.2116, 0.7978], ["O", 0.7653, 0.2797, 0.5926], ["O", 0.0775, 0.6487, 0.9401], ["O", 0.2091, 0.2283, 0.3287], ["O", 0.4046, 0.4106, 0.1223], ["O", 0.5204, 0.559, 0.5049], ["O", 0.7094, 0.1159, 0.3578], ["Zr", 0.2777, 0.554, 0.1893], ["O", 0.694, 0.5053, 0.6848], ["Zr", 0.584, 0.4664, 0.1315], ["O", 0.3964, 0.7715, 0.7686], ["Zr", 0.2437, 0.626, 0.8346], ["O", 0.6422, 0.7909, 0.073], ["Zr", 0.697, 0.4408, 0.4787], ["O", 0.5978, 0.7903, 0.5635], ["O", 0.2955, 0.2736, 0.6275], ["O", 0.0663, 0.2192, 0.5484], ["O", 0.8845, 0.7616, 0.0192], ["Zr", 0.1088, 0.3199, 0.7258], ["Zr", 0.2957, 0.0349, 0.8496], ["Zr", 0.0012, 0.4928, 0.0433], ["Zr", 0.5557, 0.6382, 0.6938], ["O", 0.3297, 0.6599, 0.0075], ["Sc", 0.0813, 0.3754, 0.4115], ["O", 0.9282, 0.2896, 0.0496], ["O", 0.8519, 0.5367, 0.1626], ["O", 0.1444, 0.1157, 0.1119], ["O", 0.8908, 0.9793, 0.9412], ["Zr", 0.5911, 0.1677, 0.6224], ["O", 0.1621, 0.4065, 0.126], ["Zr", 0.9975, 0.1286, 0.9757]]}, "run_times": ["r²SCAN and HSE06 on the channel's crystal in our DFT code (8 atoms): 44 s on 16 vCPUs (Intel Xeon).", "melt, quench and vibrations of the glass with PET-MAD, 6 runs (87 atoms): 1,671 to 1,768 s each on 4 vCPUs (AMD EPYC).", "r²SCAN relaxation of the glass in our DFT code, 6 runs (87 atoms): 64 to 250 s each on 16 vCPUs (AMD EPYC, Intel Xeon).", "levels of the glass in our DFT code, once with HSE06 and twice with dielectric-dependent PBE0, 6 runs (87 atoms): 143 to 413 s each on 16 vCPUs (AMD EPYC).", "melt and quench of the insulator on the channel with PET-MAD, 10 runs (220 atoms): 572 to 1,287 s each on 16 vCPUs (AMD EPYC, Intel Xeon).", "r²SCAN relaxation of the stack in our DFT code, 10 runs (220 atoms): 162 to 373 s each on 16 vCPUs (AMD EPYC, Intel Xeon)."]}